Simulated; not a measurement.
{"formula": "YCo6Si4", "space_group": "P-6m2", "property": "orbital make-up of the electronic states", "method": {"name": "r²SCAN, with Löwdin's projections of the states", "program": "our DFT code", "known_error": "In our tests on 61 crystals, our DFT code and VASP agreed within 0.05 eV on a centre and 1 point on a share nine times in ten, but another choice of orbitals often changes a share by 10 to 60% of itself, and typically moves a centre by 0.1 eV, or by 0.3 for an early metal's d and 0.7 for a metal's p."}, "notes": ["Our DFT code projects the states on free atoms' orbitals, made orthogonal by Löwdin's method, and our own script averages over energy, so counts and shares are approximate.", "A shell's centre is the mean energy of the middle 80% of its filled states, over all its element's atoms, and its marks are the means around their 10% and 90% points. Its count includes its share of the bonds, so a formally empty shell has one too.", "Energies are from the Fermi level, and states are counted down to −12 eV, or −17 for Y 4d and Si 3p. A shell may have gaps between its marks, so its centre is a mean and needn't be a level. Weight in a distant band can pull a mark far out, and the centre too.", "Densities of states are of both spins, and are converged to about 5%, except beside narrow peaks and in dips. Those at the Fermi level are averaged over about 0.1 eV, so beside a steep edge they take in its tail.", "The rest of the states lies in shells that aren't named, such as most elements' outer s, or in no orbital, as between the atoms. Most metals' empty p shells aren't projected on, so their neighbours' counts and shares take in part of that weight.", "The d shell of Y is wide enough to take in part of the neighbours' states, so its weight in the filled states and at the Fermi level can be too high.", "The remaining notes are on the crystal's structure and ground state.", "r²SCAN puts the magnetic metals Cr, Fe and Co too low in energy beside many of their compounds, so one that has been made can seem unstable, most of all where that element is among its competing phases.", "r²SCAN can give a metal moments that are too large, or that the real one lacks, and can choose the wrong order."], "structure": {"cell": {"a": 6.534, "c": 3.596}, "sites": [["Y", "1a", 0, 0, 0], ["Co", "3j", 0.5336, 0.4664, 0], ["Co", "3k", 0.2058, 0.7942, 0.5], ["Si", "1c", "1/3", "2/3", 0], ["Si", "3k", 0.8, 0.2, 0.5]], "relaxed_in": "r²SCAN", "starting_structure": "a calculated one from the Alexandria database"}, "values": {"filled_shells": {"Y 4d": {"electrons_per_atom": 2.4, "centre_eV": -3.07, "lower_mark_eV": -7.7, "upper_mark_eV": -0.8}, "Co 3d": {"electrons_per_atom": 8.0, "centre_eV": -1.97, "lower_mark_eV": -4.1, "upper_mark_eV": -0.7}, "Si 3p": {"electrons_per_atom": 3.0, "centre_eV": -4.26, "lower_mark_eV": -7.5, "upper_mark_eV": -1.6}}, "states_at_the_fermi_level_per_eV_per_atom": 0.47, "mean_states_per_eV_per_atom_in_ranges_from_the_fermi_level": {"−1.5 to 0 eV": 1.36, "−0.3 to 0 eV": 0.42, "0 to 0.3 eV": 0.53, "0 to 1.5 eV": 0.51}, "shares_at_the_fermi_level_percent": {"Co 3d": 77, "Si 3p": 10, "Y 4d": 6, "the rest": 7}, "states_at_the_fermi_level_per_eV_per_atom_of_its_element": {"Y 4d": 0.28, "Co 3d": 0.66, "Si 3p": 0.13}}, "ground_state": {"method": "r²SCAN", "program": "our DFT code", "energy_above_hull_meV_per_atom": 10, "magnetic_order": "antiferromagnetic"}, "notes_on_the_results": {"notes": ["Within 1.5 eV of the Fermi level the density of states, per eV and atom and averaged over about 0.1 eV, is highest (2.42) at −1.00 eV. It stays above half of that from −1.68 to −0.73 eV, which reaches beyond those 1.5 eV. Within 1.5 eV of the Fermi level it is lowest (0.36) at +0.95 eV."]}, "run_times": {"this_property": ["Our DFT code, r²SCAN single point with density of states (22 atoms, 240 k-points, 1,080-point k-mesh for the density of states, spin-polarised): 5.1 min on 16 vCPUs (AMD EPYC)."]}}